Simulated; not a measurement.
{"formula": "LaRhAl6", "space_group": "P4/mmm", "property": "Bader charges", "method": {"name": "r²SCAN, with Bader's analysis of the density", "program": "our DFT code", "known_error": "In our tests on over 100 crystals, our DFT code's and VASP's mean charges of an element differed by 0.01 e in the median, and by about 0.3 e at most, in perchlorates, where our DFT code's match a calculation with all the electrons."}, "notes": ["Sites are numbered by element in the order of the structure's list, and are given only where an element's atoms differ by 0.05 e or more.", "A Bader charge is not an oxidation state: in a salt it's usually smaller, and in an alloy it also counts how the atoms share the space.", "Our own script averages the atoms' charges, and gives any maximum of the density on a bond between two like atoms of a non-metal or metalloid to those atoms.", "Electrons between the atoms, as in an electride, count as an atom's unless the density has a maximum there."], "values": {"mean_charges_e": {"La": 1.33, "Rh": -3.9, "Al": 0.52}, "charges_of_unlike_sites_e": {"Al1": -0.89, "Al2": 1.23}, "mean_basin_volumes_Å3": {"La": 23.5, "Rh": 35.3, "Al": 15.4}, "electrons_outside_the_atoms_per_formula_unit": 0.58}, "structure": {"cell": {"a": 4.282, "c": 8.408}, "sites": [["La", "1a", 0, 0, 0], ["Rh", "1b", 0, 0, 0.5], ["Al", "2h", 0.5, 0.5, 0.1492], ["Al", "4i", 0, 0.5, 0.3387]], "relaxed_in": "r²SCAN", "starting_structure": "a calculated one from the Open Quantum Materials Database"}, "ground_state": {"method": "r²SCAN", "program": "our DFT code", "energy_above_hull_meV_per_atom": 17, "magnetic_order": "none"}, "notes_on_the_results": {"notes": ["The density has maxima away from the nuclei, whose 0.58 electrons per formula unit belong to no atom.", "The basins leave out 2% of the cell, where the density is under 0.001 electrons per bohr³ or belongs to no atom."]}, "run_times": {"this_property": ["Our DFT code, r²SCAN single point with Bader charges (8 atoms, 576 k-points): 19 s on 4 vCPUs (AMD EPYC)."]}}